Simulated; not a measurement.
{"formula": "BaSi2O5", "space_group": "Pnma", "property": "point defect", "of": {"defect": "interstitial Si"}, "method": {"name": "r²SCAN supercell at one k-point, searched from several starting structures in PBEsol, corrected for its size, and set against HSE06's band edges", "program": "VASP 6.6.1, with our DFT code for the band edges and the permittivity, and pydefect 0.10.1 for the correction", "known_error": "This sort of defect wasn't checked systematically, but donors' levels deeper than 0.1 eV were 0.4 eV from measured ones on average, and anion vacancies' 0.6 eV; formation energies were 0.5 eV off for Schottky and Frenkel pairs, nearly all in halides, and a like calculation of neutral oxygen vacancies was 0.8 eV off."}, "notes": ["Charges from +4 to 0 were calculated, in a supercell of 128 atoms whose images lie 12.0 Å apart. There, at one mean-value k-point, away from Γ, VASP relaxed 19 defect structures with PBEsol, and then, with r²SCAN, the best at each charge that the defect held. A relaxation stops, often at its first step in the second functional, once it is predicted to gain under 4 meV more in the first or 8 meV in the second, and that gain is counted. One that runs out of steps may have up to 50 meV left. The size correction (after Kumagai and Oba) uses a static permittivity of 6.4 to 8.4 by axis.", "Each charge's spin was chosen in PBEsol, at a k-point that splits degenerate levels, so a higher one may be the true one. Only its likeliest places were calculated, so a lower one may have been missed. Only the nearest neighbours are listed, so longer bonds may be left out.", "The remaining notes are on the crystal's structure and ground state.", "The gap in r²SCAN is typically 20 to 30% too narrow, by our tests."], "caution": "Some of these results are doubtful; see the notes after them.", "structure": {"cell": {"a": 13.56, "b": 7.699, "c": 4.632}, "sites": [["Ba", "4c", 0.0437, 0.25, 0.2155], ["Si", "8d", 0.1834, 0.5481, 0.6378], ["O", "4c", 0.3383, 0.25, 0.0446], ["O", "8d", 0.0865, 0.0374, 0.7618], ["O", "8d", 0.219, 0.0541, 0.3458]], "relaxed_in": "r²SCAN", "starting_structure": "a measured one from the Crystallography Open Database"}, "values": {"stable_charges": null, "transition_levels": null, "formation_energy_with_fermi_level_at_valence_band_top_eV": null, "formation_energy_with_fermi_level_in_mid_gap_eV": null}, "ground_state": {"method": "r²SCAN", "program": "our DFT code", "energy_above_hull_meV_per_atom": 0, "magnetic_order": "none"}, "notes_on_the_results": {"notes": ["The band edges are HSE06's, by our DFT code, 6.6 eV apart. Aligned by the mean electrostatic potential, HSE06's valence-band top lies 0.82 eV below r²SCAN's, and its conduction-band bottom 0.31 eV above r²SCAN's, whose gap is 5.47 eV with the supercell's settings. Unless it is said below, a deep level stays put while those edges move, so its depth changes by that edge's shift.", "The defect's levels aren't settled, since at a charge of +4 the whole cell rearranged. Started from the same rearrangement, the perfect supercell gains nothing that matters in PBEsol, so the rearrangement is the defect's own, and reaches too far for this cell.", "The study goes on without counting those runs of the defect, so none of the numbers below is settled. As the Fermi level rises through the gap, the defect's charge goes from +4 to +3, then +2, then +1, then 0. (+4/+3) lies 0.55 eV above the valence-band top and 6.05 eV below the conduction-band bottom. (+3/+2) lies 1.77 eV above the valence-band top and 4.83 eV below the conduction-band bottom. (+2/+1) lies 3.70 eV above the valence-band top and 2.90 eV below the conduction-band bottom. (+1/0) lies 5.33 eV above the valence-band top and 1.27 eV below the conduction-band bottom.", "At a charge of +2, it has 3 O at 1.72 to 1.80 Å, and 2 O atoms have moved 1.1 to 1.3 Å off their sites. At a charge of +1, with one unpaired electron and 54% of the atoms' spin on one Si, it has 2 O at 1.75 Å, and one Ba atom has moved 1.2 Å away from it. At a charge of +3, with one unpaired electron and 53% of the atoms' spin on one Si, it has 3 O at 1.63 to 1.67 Å, and 2 O atoms have moved 1.2 to 1.3 Å off their sites. At a charge of +4, it has 4 O at 1.61 to 1.79 Å, and 4 O atoms have moved 1.1 to 1.4 Å off their sites. At a charge of 0, it has 2 O at 1.85 Å, and one Ba atom has moved 1.0 Å away from it.", "Formation energy, not settled: 2.39 eV with the Fermi level in mid-gap (−6.54 eV at the valence-band top and 4.82 eV at the conduction-band bottom), under the conditions of growth that favour the defect most, with a chemical potential, counted from the element at 0 K, of 0.00 eV for Si, in equilibrium with elemental Si. Under the conditions that favour it least, it costs 6.99 eV more. Where the energy is below zero, the defect would form until it had moved the Fermi level.", "At a charge of +1 the defect can capture a hole from the valence-band top, which frees 3.70 eV. Its luminescence isn't settled, since its levels aren't, so these numbers are only for information. The atoms then rearrange, by 50.7 amu^½ Å in mass-weighted distance, and give 1.44 eV to phonons, so the emission peaks at 2.27 eV. Of that relaxation, 0.37 eV is the correction for the cell's size, mostly for the ions' polarisation beyond it. The motion and its forces are only those within the cell. An atom moves by 1.5 Å or more, so that distance is too long if a like site lies nearer. By the forces that set off that motion, the phonons' mean energy is 62 meV, and so the Huang–Rhys factor is 23. That makes the band 0.70 eV wide at half its height in the cold, and 0.77 eV at 300 K. The two states' parabolas cross 0.90 eV up, which is the classical barrier to capture without light. Any error in HSE06's gap passes into these energies.", "At a charge of +4 at least one starting structure didn't settle, or rearranged the whole cell, and is left out. No run was made at a negative charge, since the search stops where PBEsol shows no level of the defect's own for more electrons, so such a state isn't ruled out.", "These further numbers aren't settled. Another state at a charge of +4 isn't counted, since the whole cell rearranged. If it is counted, then by r²SCAN's own states, at +4, +3, +2, +1 and 0, (+4/+2) lies 2.37 eV above the valence-band top."]}, "run_times": {"this_property": ["Our DFT code, r²SCAN single point (32 atoms, 24 k-points): 16 s on 4 vCPUs (AMD EPYC).", "Our DFT code, HSE06 single point with band energies (32 atoms, 18 k-points, bands at 1 k-point): 2.4 min on 16 vCPUs (AMD EPYC).", "Our DFT code, r²SCAN single point with band energies (32 atoms, 48 k-points, bands at 4 k-points): 11 s on 16 vCPUs (AMD EPYC).", "Our DFT code, r²SCAN DFPT Γ-point phonons, permittivity and Born charges with their ground state (32 atoms, 24 k-points, further k-points of its own for the field's response): 73 s on 16 vCPUs (AMD EPYC).", "pydefect, finite-size charge corrections, 21 runs: 2 to 4 s each on 4 vCPUs, summing to 67 s.", "Its runs, timed or not, include those on the perfect crystal, and any on an element, but not those behind its hull of competing phases."]}}